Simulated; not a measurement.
{"formula": "La2NiBi", "space_group": "Pnma", "property": "relaxed structure and formation energy", "method": {"name": "r²SCAN+rVV10", "program": "our DFT code", "known_error": "On compounds with a large volume per atom in our tests, it missed measured formation enthalpies by 0.06 eV per atom and volumes by 1.7% on average. Its competing phases and elements may have used one too. Put on one zero, their energies agreed within 0.13 meV per atom in nine of ten, but about one magnetic run in fifty ended in another state."}, "notes": ["A learned potential took the relaxation's first steps, and DFT finished it. No distortion of lower symmetry was looked for, except any that an order of spins or orbitals brings, so the crystal may be unstable against one.", "The hull is built from a list of measured and predicted phases of these elements, in the same method. Most of those were relaxed by a learned potential and then loosely by DFT, which in a few left the potential's cell as it was.", "In our tests the cohesive energies of 22 transition metals missed by 0.4 eV per atom on average, and a compound carries its elements' errors in proportion.", "Without spin–orbit coupling, which lowers free atoms of Tl, Pb, Bi and Po, the cohesive energy is too high.", "A label such as La1 counts that element's sites, in the structure's order.", "The formation energy is relative to double hcp La, ferromagnetic fcc Ni and rhombohedral Bi.", "Our list of phases has no other structure of this formula, so none was compared."], "caution": "Some of these results are doubtful; see the notes after them.", "values": {"formation_energy_eV_per_atom": -0.788, "energy_above_hull_meV_per_atom": 0, "cohesive_energy_eV_per_atom": 4.77, "band_gap_eV": 0.0, "states_at_fermi_level_per_eV_per_atom": 0.21, "unenhanced_sommerfeld_coefficient_mJ_per_K2_per_mol_of_atoms": 0.49, "density_g_per_cm3": 7.89, "volume_Å3_per_atom": 28.7, "magnetic_order": "antiferromagnetic", "kind_of_order_is_decided_in_this_method": true, "net_moment_μB_per_formula_unit": 0.0, "formation_energy_with_spin_orbit_eV_per_atom": -0.776, "band_gap_with_spin_orbit_eV": 0.0, "states_at_fermi_level_with_spin_orbit_per_eV_per_atom": 0.21, "dimensions_of_bonding": 3, "is_polar": false, "nearest_neighbours_Å": {"Ni–Ni": 2.52, "La–Ni": 2.67, "Ni–Bi": 2.85}, "neighbours": {"La1": "3 Ni (1 at 2.67 and 2 at 3.16 Å), 4 Bi (2 at 3.37 and 2 at 3.40 Å) and 3 La (1 at 3.55 and 2 at 3.91 Å)", "La2": "3 Ni (1 at 2.80 and 2 at 3.06 Å), 4 Bi (2 at 3.41, 1 at 3.51 and 1 at 3.60 Å) and 3 La (1 at 3.55 and 2 at 3.91 Å)", "Ni": "2 Ni at 2.52 Å, 6 La at 2.67 to 3.16 Å and 1 Bi at 2.85 Å", "Bi": "1 Ni at 2.85 Å and 8 La at 3.37 to 3.60 Å"}, "lowest_mixture_of_other_formulas": [{"formula": "La3NiBi", "space_group": "Pnma", "share_of_atoms": 0.45, "formation_energy_eV_per_atom": -0.68, "structure_is_by_analogy": true}, {"formula": "LaBi", "space_group": "Fm-3m", "share_of_atoms": 0.32, "formation_energy_eV_per_atom": -1.305, "structure_is_from": "the Materials Project"}, {"formula": "La7Ni16", "space_group": "I-42m", "share_of_atoms": 0.23, "formation_energy_eV_per_atom": -0.277, "structure_is_from": "the Materials Project"}], "energy_above_that_mixture_meV_per_atom": -1}, "structure": {"cell": {"a": 8.366, "b": 4.616, "c": 11.891}, "sites": [["La", "4c", 0.0392, 0.25, 0.1973], ["La", "4c", 0.2757, 0.25, 0.9494], ["Ni", "4c", 0.4445, 0.25, 0.5168], ["Bi", "4c", 0.1674, 0.25, 0.6565]], "relaxed_in": "r²SCAN+rVV10", "before_relaxation": {"source": "a calculated one from the Open Quantum Materials Database", "space_group": "Pnma", "cell": {"a": 8.452, "b": 4.602, "c": 11.965}, "sites": [["La", "4c", 0.0408, 0.25, 0.1979], ["La", "4c", 0.2778, 0.25, 0.9498], ["Ni", "4c", 0.4371, 0.25, 0.5186], ["Bi", "4c", 0.1659, 0.25, 0.6586]]}}, "notes_on_the_results": {"notes": ["The values with spin–orbit coupling rest on a further run, with no atom moved and the spins started along c. All the others leave it out. In our tests on six compounds, our DFT code and VASP differed by 0.01 eV per atom on average in the coupling's effect on the formation energy. The coupling's change in the states at the Fermi level is only rough, above all near a band's edge, since its tetrahedra aren't corrected for the bands' curvature.", "The states at the Fermi level are averaged over about 0.1 eV. Its bands overlap so little that this average may be what gives it most of them, so they and the Sommerfeld coefficient are only rough.", "The relaxed crystal is itself among the listed phases, one from OQMD.", "Only some starts reach its moments, and DFT often gives such a metal moments that the real one lacks, so this one's may not be real.", "It has no gap, as the valence and conduction bands overlap, by at least 0.12 eV.", "With spin–orbit coupling it has no gap, as the valence and conduction bands overlap by at least 0.12 eV. Without it there is none, as they overlap by at least 0.12 eV. The two overlaps come from different k-points, so a change in them needn't all be the coupling's."]}, "run_times": {"relaxation_and_ground_state": ["Our DFT code, r²SCAN+rVV10 single point (16 atoms, 30 k-points, spin-polarised): 38 s on 4 vCPUs (AMD EPYC).", "Our DFT code, r²SCAN+rVV10 single point, 11 runs (16 atoms): from 11 s (120 k-points, light settings) to 85 s (192 k-points, spin-polarised) on 16 vCPUs (AMD EPYC), summing to 6.1 min.", "Our DFT code, r²SCAN+rVV10 relaxation, 3 runs (16 atoms): from 25 s (96 k-points, 6 steps) to 93 s (192 k-points, spin-polarised, 4 steps) on 16 vCPUs (AMD EPYC), summing to 2.8 min.", "Our DFT code, r²SCAN+rVV10 single point with band energies, 3 runs (16 atoms, 192 k-points, spin-polarised): from 90 s (bands at 19 k-points) to 3.3 min (bands at 26 k-points) on 16 vCPUs, summing to 7.9 min.", "Our DFT code, r²SCAN+rVV10 single point with density of states (16 atoms, 48 k-points, 384-point k-mesh for the density of states, spin-polarised): 77 s on 16 vCPUs (AMD EPYC).", "Our DFT code, r²SCAN+rVV10+SOC single point with density of states (16 atoms, 48 k-points, 384-point k-mesh for the density of states): 14 min on 16 vCPUs (AMD EPYC).", "Our DFT code, r²SCAN+rVV10+SOC single point with band energies (16 atoms, 48 k-points, bands at 14 k-points): 6.2 min on 16 vCPUs (AMD EPYC).", "Together these used 10 vCPU-hours."]}}